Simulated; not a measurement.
{"formula": "Ba2NCl", "space_group": "R-3m", "property": "electronic permittivity and Born charges", "method": {"name": "HSE06 perturbation theory, with the ions held, on the structure from r²SCAN+rVV10", "program": "dft", "known_error": "In our tests of HSE06 on 19 crystals without moments, the electronic permittivity was typically 2% from the measured one, and at worst 35% too low."}, "notes": ["The indices and the reflectance, at normal incidence, hold well below the gap and above the vibrations, and the polarisability is by Clausius and Mossotti's relation. A single permittivity is a mean over directions, and the single index and the reflectance follow from the mean electronic permittivity. The principal indices are listed lowest first, and the birefringence is their spread.", "Tensors have x along a and y in the plane of a and b, and a Born tensor is that of the atom at its site's listed position, with a row for each direction of the field.", "The structure's stability wasn't tested in HSE06.", "The remaining notes are on the crystal's structure and ground state.", "The gap in r²SCAN+rVV10 is typically 20 to 30% too narrow, by our tests."], "caution": "Some of these results are doubtful; see the notes after them.", "structure": {"cell": {"a": 4.075, "c": 22.747}, "sites": [["Ba", "6c", 0, 0, 0.2686], ["N", "3a", 0, 0, 0], ["Cl", "3b", 0, 0, 0.5]], "relaxed_in": "r²SCAN+rVV10", "starting_structure": "a calculated one from the Materials Project"}, "values": {"electronic_permittivity": 4.43, "refractive_index": 2.11, "principal_refractive_indices": [2.013, 2.15, 2.15], "birefringence": 0.138, "reflectance_below_the_gap": 0.127, "electronic_polarisability_Å3_per_formula_unit": 13.9, "electronic_permittivity_tensor": [[4.62, 0, 0], [0, 4.62, 0], [0, 0, 4.05]], "born_charges_e": [{"site": "Ba", "mean": 2.47, "tensor": [[2.61, 0, 0], [0, 2.61, 0], [0, 0, 2.19]]}, {"site": "N", "mean": -3.35, "tensor": [[-3.87, 0, 0], [0, -3.87, 0], [0, 0, -2.3]]}, {"site": "Cl", "mean": -1.59, "tensor": [[-1.34, 0, 0], [0, -1.34, 0], [0, 0, -2.08]]}]}, "ground_state": {"method": "r²SCAN+rVV10", "program": "dft", "energy_above_hull_meV_per_atom": 0, "magnetic_order": "none"}, "notes_on_the_results": {"notes": ["Where the gap without exact exchange is narrow or closed, as it is here, HSE06's electronic permittivity can be far off."]}, "run_times": {"this_property": ["HSE06 single point (4 atoms, 81 k-points): 7 s on 16 vCPUs (AMD EPYC).", "HSE06 DFPT permittivity and Born charges with their ground state (4 atoms, 81 k-points, further k-points of its own for the field's response): 22 s on 16 vCPUs (AMD EPYC).", "Together these used 7.7 vCPU-minutes."]}}